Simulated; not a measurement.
{"material": "amorphous InGaZnO₄", "defect": "Sn in place of Zn", "method": "These results are calculated by density functional theory, in the hybrid HSE06 unless a key names another functional. The film is modelled by 6 periodic cells, with no surface, which were chosen from 8 for a low energy and a wide gap. First the learned potential PET-MAD-S 1.6 quenched them from the melt at about 60 K/ps, with springs to keep hot anions from pairing. r²SCAN then aged each by keeping whichever of over 100 local disturbances lowered it, and r²SCAN+rVV10 relaxed it to zero stress. Plain r²SCAN then relaxed its atoms once more. Each site is a random Zn atom of a cell. The film only relaxes about the defect, and isn't melted or annealed with it, so an impurity that was there during growth may be bonded otherwise. Our plane-wave PAW DFT code relaxed each charge at fixed volume and spin, first in r²SCAN (500 eV) from distorted starts and from the neighbouring charges' structures, and then in HSE06 (450 eV) from the best of those, at the k-point (¼, ¼, ¼), with Γ too for the band edges. Spin–orbit coupling and zero-point motion are left out. Charged cells have Kumagai and Oba's correction, and vertical levels that of Gake et al., both in our own code, with the film's dielectric constants from perturbation theory in r²SCAN, at Γ in one to three of its cells.", "known_error": "In our tests, mostly on vacancies, H and main-group guests in oxides and nitrides, a site's thermodynamic level in HSE06 moved by 0.05 eV in VASP at the same structures (root mean square), by 0.2 in a cell four times as large, and by 0.2 with 60% more starts, which moved a mean of six sites by 0.1. Most hardly moved, and a few by 1 eV or more. Those starts moved HSE06's vertical levels by 0.4 eV, and formation energies in both HSE06 and r²SCAN by 0.2, apart from two sites in Si₃N₄. Where we compared them, HSE06's gaps of such cells lay from about 1.5 eV under measured ones (SiO₂ and AlN) to about 1 over (Nb₂O₅), so whether a level near an edge is in a real film's gap isn't settled.", "check_against_measurements": "In HSE06, eleven vertical levels in amorphous oxides were 0.9 eV from measured absorption, photoemission and detrapping energies (root mean square), which misses our bar of 0.6, though an absorption also has the attraction that these leave out. The error in a change was 1.2 eV, against 2.1 for predicting none. HSE06's thermodynamic levels in two silicate glasses failed against redox potentials in melts: under 80% of pairs were in order, and changes were worse than predicting none. A melt compensates each charge and these cells don't, and the errors follow the defect's charge, by about 1 eV for each unit.", "definitions": "A level is the Fermi level at which two relaxed charges are equal in energy, whatever barrier lies between them. A vertical level keeps the atoms of its first charge, and has no attraction between electron and hole. Each method's edges are its own highest filled and lowest empty levels of the same cell with nothing added. They can be tail states, and they and the film's own traps can lie on the miscoordinated atoms that a fast quench leaves. U is the level at which a charge gains an electron less that at which it loses one. It is given only at sites where every carrier is on or beside the defect, and the spin on the Sn changes in both steps with no bond between anions made or broken, so its mean needn't be the difference of the mean levels. A carrier counts as spread if under about half of it lies in a sphere of 15 atoms' volume. So small a cell can't hold a shallow, hydrogen-like state. A state with no unpaired electron is spin-restricted. Each method has its own state of each charge, which is the lowest that it found, except that one with a spread carrier has to be 0.7 eV lower to count, and one with a carrier trapped elsewhere 0.5 eV. Charges that weren't tried can be lower, as the film itself can trap further carriers. A bond is any contact within 0.45 Å of the covalent radii's sum that no third atom bridges at over 80°. Formation energies have the Fermi level at the method's own valence edge, and exchange atoms with grey Sn and hcp Zn. They leave out what the glass itself gained, where undoing the defect shows a gain. If the Sn held all the change, its formal valence would be the charge plus 2. An atom's spin or share is that in its Voronoi cell.", "charges_tried": ["+2", "+1", "0", "−1"], "site": "4 of 6", "place_angstrom": [10.51, 10.23, 7.29], "bonds_of_the_Zn_that_was_there_in_r2scan": "O at 1.90, O at 1.95, O at 1.98, O at 2.03 Å", "the_host_cells_atoms_by_number_of_bonds_in_r2scan": {"Ga": {"4": 9, "5": 5, "6": 1}, "In": {"5": 5, "6": 10}, "O": {"3": 24, "4": 36}, "Zn": {"4": 11, "5": 4}}, "structure_before_relaxing_made_from_the_r2scan_host": {"lattice_angstrom": [[10.903, -0.011, -0.027], [-0.012, 10.698, -0.102], [-0.027, -0.1, 10.955]], "positions_angstrom": {"Ga1": [5.69, 5.49, 4.15], "Ga2": [9.83, 1.01, 4.79], "Ga3": [9.52, 4.23, 11.1], "Ga4": [4.11, -0.54, 3.29], "Ga5": [3.78, 9.61, 0.17], "Ga6": [2.34, 6.7, 9.95], "Ga7": [9.78, 8.36, 5.24], "Ga8": [8.16, 7.44, -0.08], "Ga9": [10.02, 4.22, 5.88], "Ga10": [1.46, 1.82, 6.13], "Ga11": [1.55, 4.39, 7.52], "Ga12": [-0.01, 6.71, 0.47], "Ga13": [7.14, 2.9, 5.71], "Ga14": [5.01, 8.21, 5.47], "Ga15": [5.27, 1.11, 8.09], "In16": [8.59, 1.51, 8.51], "In17": [2.72, 9.09, 8.07], "In18": [6.26, 4.55, 12.26], "In19": [7.21, 10.22, 10.59], "In20": [3.75, 6.66, 1.92], "In21": [1.58, 0.93, 1.96], "In22": [7.14, 10.53, 5.3], "In23": [9.68, 1.56, 0.81], "In24": [7.26, 4.57, 8.95], "In25": [11.16, 9.44, 10.3], "In26": [0.88, 8.36, 2.6], "In27": [9.12, 5.59, 3.28], "In28": [4.13, 5.8, 7.1], "In29": [4.2, 4.17, -1.23], "In30": [3.87, 2.98, 3.33], "O31": [9.85, 7.59, 10.16], "O32": [3.21, 2.49, 10.66], "O33": [10.76, 5.06, 7.33], "O34": [8.02, 0.63, 1.49], "O35": [9.54, 3.87, 1.92], "O36": [7.96, 1.67, 4.49], "O37": [6.08, 3.6, 10.45], "O38": [9.01, 0.54, 6.68], "O39": [3.69, 0.23, 8.37], "O40": [5.23, 7.38, 3.78], "O41": [9.3, 10.7, 9.89], "O42": [10.69, 9.85, 1.39], "O43": [1.63, 2.57, 7.81], "O44": [3.7, 7.79, 6.78], "O45": [4.45, 4.93, 2.85], "O46": [3.91, 9.66, 4.97], "O47": [2.21, 10.51, 0.02], "O48": [7.72, 8.63, 1.25], "O49": [5.56, 3.63, 4.93], "O50": [2.52, 4.99, 6.0], "O51": [9.61, 8.48, 7.1], "O52": [2.04, 9.99, 3.12], "O53": [8.32, 4.37, 5.25], "O54": [5.74, 2.71, 2.07], "O55": [2.07, 6.73, 3.03], "O56": [0.3, 5.04, -0.19], "O57": [-0.04, 4.95, 4.36], "O58": [3.71, 8.11, 9.82], "O59": [3.05, 5.4, 11.16], "O60": [10.59, 1.43, 3.07], "O61": [8.25, 6.23, 7.98], "O62": [0.65, 8.06, 4.85], "O63": [8.11, 5.48, 10.88], "O64": [6.79, 0.59, 8.94], "O65": [1.24, 7.59, 8.7], "O66": [5.65, 6.68, 0.85], "O67": [0.68, 2.01, 0.3], "O68": [3.73, 1.06, 2.41], "O69": [1.96, 3.17, 2.44], "O70": [5.79, 6.15, 5.9], "O71": [6.55, 8.85, 6.33], "O72": [7.79, 3.18, 7.49], "O73": [5.41, 5.67, 8.77], "O74": [10.7, 2.55, 5.58], "O75": [2.7, 5.26, 8.66], "O76": [1.02, 10.36, 8.58], "O77": [4.71, 2.93, 8.02], "O78": [8.9, 2.84, 10.13], "O79": [7.13, 5.43, 2.98], "O80": [0.73, 0.15, 5.84], "O81": [7.06, 8.27, 9.62], "O82": [9.15, 9.87, 4.26], "O83": [2.93, 2.13, 5.09], "O84": [6.08, 10.27, 3.39], "O85": [8.66, 7.05, 4.75], "O86": [10.09, 7.01, 2.05], "O87": [5.94, 1.32, 6.31], "O88": [4.17, 8.82, 1.79], "O89": [1.47, 7.77, 0.44], "O90": [5.23, 10.69, 0.02], "Zn91": [7.69, 8.19, 7.76], "Zn92": [10.29, 6.86, 8.16], "Zn93": [1.55, 6.1, 4.72], "Zn94": [0.2, 3.35, 3.21], "Zn95": [1.78, 3.77, 0.58], "Zn96": [5.43, 7.18, 9.97], "Zn97": [4.33, 2.7, 6.2], "Zn98": [8.96, 9.74, 2.29], "Zn99": [1.98, 9.57, 5.04], "Zn100": [7.74, 6.07, 6.13], "Zn101": [6.83, 1.35, 2.84], "Zn102": [2.18, 1.23, 9.48], "Zn103": [4.72, 1.74, 0.7], "Zn104": [6.16, 8.3, 2.34], "Sn105": [10.51, 10.23, 7.29]}}, "gap_in_hse06_ev": 2.78, "gap_in_r2scan_ev": 1.63, "levels": [{"charges": "+2/+1", "above_valence_edge_in_hse06_ev": null, "below_conduction_edge_in_hse06_ev": null, "notes_on_hse06": ["Here there is no value, as a carrier is spread over the cell at charge +1."]}, {"charges": "+1/0", "above_valence_edge_in_hse06_ev": null, "below_conduction_edge_in_hse06_ev": null, "notes_on_hse06": ["Here there is no value, as a carrier is spread over the cell at charge +1."]}, {"charges": "0/−1", "above_valence_edge_in_hse06_ev": null, "below_conduction_edge_in_hse06_ev": null, "notes_on_hse06": ["Here there is no value, as a carrier is spread over the cell at charge −1."]}, {"charges": "+2/0", "above_valence_edge_in_hse06_ev": 2.64, "below_conduction_edge_in_hse06_ev": 0.15, "above_valence_edge_in_r2scan_ev": 1.74}], "vertical_levels": [{"from_charge": "0", "to_charge": "+1", "above_valence_edge_in_hse06_ev": 0.55, "below_conduction_edge_in_hse06_ev": 2.23}], "states_in_hse06": [{"charge": "+2", "unpaired_electrons": 0, "lowest_of_the_charges_tried_at_fermi_levels": "below 2.64 eV", "formation_energy_in_r2scan_ev": -2.29, "correction_included_in_hse06_ev": 0.78, "bonds_of_the_added_Sn": "O at 1.97, O at 1.99, O at 1.99, O at 2.05, O at 2.06 Å", "unpaired_electrons_tried_in_either_method": [0], "starts": {"HSE06": 1, "r²SCAN": 6}, "largest_force_ev_per_angstrom": 0.026, "relaxed_positions_of_atoms_that_moved_over_0.15_angstrom": {"Ga2": [9.69, 1.12, 4.74], "In16": [8.46, 1.69, 8.58], "In22": [7.0, 10.53, 5.19], "In23": [9.67, 1.83, 1.1], "In24": [7.22, 4.74, 8.92], "In25": [11.24, 9.47, 10.42], "O38": [9.07, 0.74, 6.72], "O41": [9.51, 10.6, 9.32], "O76": [1.16, 10.25, 8.63], "O80": [0.79, 0.08, 6.07], "Sn105": [10.43, 10.32, 7.52]}}, {"charge": "+1", "unpaired_electrons": 1, "carriers": "some spread over the cell", "bonds_of_the_added_Sn": "O at 1.98, O at 1.99, O at 2.00, O at 2.07, O at 2.08 Å", "atoms_with_most_spin": [{"atom": "Sn105", "spin": 0.04}], "unpaired_electrons_tried_in_either_method": [1], "starts": {"HSE06": 3, "r²SCAN": 13}, "largest_force_ev_per_angstrom": 0.017, "relaxed_positions_of_atoms_that_moved_over_0.15_angstrom": {"Ga2": [9.69, 1.11, 4.74], "In16": [8.46, 1.7, 8.57], "In22": [7.01, 10.54, 5.21], "In23": [9.68, 1.82, 1.1], "In24": [7.21, 4.74, 8.92], "In25": [11.25, 9.45, 10.43], "O38": [9.01, 0.7, 6.7], "O41": [9.44, 10.56, 9.35], "O72": [7.69, 3.29, 7.51], "O76": [1.13, 10.28, 8.65], "O80": [0.77, 0.08, 6.08], "Sn105": [10.39, 10.31, 7.53]}}, {"charge": "0", "unpaired_electrons": 0, "carriers": "on or beside the defect", "lowest_of_the_charges_tried_at_fermi_levels": "above 2.64 eV", "formation_energy_in_r2scan_ev": 1.19, "bonds_of_the_added_Sn": "O at 2.03, O at 2.08, O at 2.08, O at 2.17, In at 2.65 Å", "other_minima": [{"uncorrected_energy_over_this_in_hse06_ev": 0.27, "unpaired_electrons": 0}], "unpaired_electrons_tried_in_either_method": [0, 2], "starts": {"HSE06": 2, "r²SCAN": 19}, "largest_force_ev_per_angstrom": 0.026, "relaxed_positions_of_atoms_that_moved_over_0.15_angstrom": {"Ga2": [9.71, 0.91, 4.41], "Ga7": [9.79, 8.61, 5.3], "Ga12": [0.06, 6.62, 0.64], "In16": [8.63, 1.7, 8.57], "In22": [6.89, 10.55, 5.24], "In23": [9.82, 1.26, 0.67], "In25": [11.29, 9.21, 10.3], "In26": [0.72, 8.52, 2.8], "In27": [9.1, 5.73, 3.39], "O31": [9.93, 7.43, 10.22], "O35": [9.49, 4.1, 2.06], "O38": [9.0, -0.21, 5.86], "O41": [9.32, 10.42, 9.91], "O42": [10.8, 9.91, 1.24], "O48": [7.66, 8.5, 1.18], "O51": [9.71, 8.61, 7.3], "O55": [1.96, 6.85, 3.08], "O56": [0.26, 4.96, -0.07], "O60": [10.58, 1.52, 2.87], "O62": [0.69, 8.06, 5.11], "O74": [10.58, 2.35, 5.52], "O78": [8.92, 2.7, 10.34], "O80": [0.9, 0.06, 6.16], "O82": [9.9, 9.67, 3.7], "O85": [8.71, 7.21, 4.87], "Zn94": [0.18, 3.44, 3.09], "Zn98": [8.98, 9.55, 2.05], "Sn105": [10.31, 10.6, 7.49]}}, {"charge": "−1", "unpaired_electrons": 1, "carriers": "some spread over the cell", "bonds_of_the_added_Sn": "O at 2.03, O at 2.08, O at 2.08, O at 2.18, In at 2.65 Å", "atoms_with_most_spin": [{"atom": "In24", "spin": 0.03, "from_the_added_atom_angstrom": 5.8, "bonds": "O at 2.10, O at 2.12, O at 2.14, O at 2.16, O at 2.26 Å"}], "other_minima": [{"uncorrected_energy_over_this_in_hse06_ev": 0.29, "unpaired_electrons": 1}], "unpaired_electrons_tried_in_either_method": [1], "starts": {"HSE06": 3, "r²SCAN": 18}, "largest_force_ev_per_angstrom": 0.014, "relaxed_positions_of_atoms_that_moved_over_0.15_angstrom": {"Ga2": [9.72, 0.91, 4.42], "Ga7": [9.79, 8.62, 5.31], "Ga12": [0.05, 6.62, 0.64], "In16": [8.64, 1.71, 8.57], "In22": [6.89, 10.55, 5.24], "In23": [9.83, 1.26, 0.68], "In25": [11.29, 9.21, 10.31], "In26": [0.73, 8.52, 2.81], "In27": [9.1, 5.74, 3.39], "O31": [9.93, 7.43, 10.22], "O35": [9.49, 4.1, 2.06], "O38": [8.99, -0.21, 5.86], "O41": [9.33, 10.41, 9.92], "O42": [10.8, 9.92, 1.25], "O48": [7.67, 8.51, 1.19], "O51": [9.71, 8.62, 7.31], "O55": [1.97, 6.86, 3.09], "O56": [0.26, 4.96, -0.07], "O60": [10.58, 1.52, 2.88], "O62": [0.69, 8.06, 5.12], "O74": [10.58, 2.35, 5.52], "O78": [8.92, 2.7, 10.35], "O80": [0.89, 0.07, 6.15], "O82": [9.91, 9.67, 3.71], "O85": [8.71, 7.21, 4.88], "Zn98": [8.99, 9.55, 2.05], "Zn99": [2.06, 9.5, 5.15], "Sn105": [10.31, 10.61, 7.49]}}]}